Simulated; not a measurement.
{"formula": "Li2Co(CO3)(SO4)", "space_group": "P2_1/m", "property": "relaxed structure and formation energy", "method": {"name": "r²SCAN+U (U = 2.3 eV on Co)", "program": "dft", "known_error": "On oxides and halides with a U in our tests, it missed measured formation enthalpies by 0.03 eV per atom and volumes by 1% on average. Its competing phases and elements may have used any of our builds. Put on one zero, their energies agreed within 0.13 meV per atom in nine of ten, but about one magnetic run in fifty ended in another state."}, "notes": ["A learned potential took the relaxation's first steps, and DFT finished it. No distortion of lower symmetry was looked for, except any that an order of spins or orbitals brings, so the crystal may be unstable against one.", "The hull is built from a list of measured and predicted phases of these elements, in the same method. Most of those were relaxed by a learned potential and then loosely by DFT, which in a few left the potential's cell as it was.", "The energies of the metals with a U, and of O₂, F₂ and Cl₂, each have a shift that is fitted to measured formation enthalpies.", "A label such as O1 counts that element's sites, in the structure's order.", "Its gap is called direct or indirect in the zone of the magnetic cell, which is twice as large as the crystal's primitive cell and folds its bands.", "In our tests on oxides, the gap in r²SCAN with a U missed measured ones by 0.5 eV on average, and was about as often too wide as too narrow.", "r²SCAN+U can choose the wrong magnetic order, or give one to a crystal that really has none."], "caution": "Some of these results are doubtful; see the notes after them.", "values": {"formation_energy_eV_per_atom": -1.8, "energy_above_hull_meV_per_atom": 76, "band_gap_eV": 3.68, "gap_is_direct": true, "least_direct_gap_eV": 3.68, "density_g_per_cm3": 2.79, "volume_Å3_per_atom": 11.37, "magnetic_order": "antiferromagnetic", "kind_of_order_is_decided_in_this_method": true, "net_moment_μB_per_formula_unit": 0.0, "dimensions_of_bonding": 3, "is_polar": false, "nearest_neighbours_Å": {"C–O": 1.26, "S–O": 1.47, "Li–O": 1.98, "Co–O": 2.06}, "neighbours": {"Li": "5 O (4 at 1.98 to 2.10 and 1 at 2.77 Å) [1 more O at 3.14 Å]", "Co": "6 O at 2.06 to 2.19 Å [CoO₆ octahedron, angles 62 to 115°]", "C": "3 O (1 at 1.26, 1 at 1.29 and 1 at 1.31 Å)", "S": "4 O (1 at 1.47 and 3 at 1.48 Å)", "O1": "1 S at 1.47 Å, 1 Co at 2.11 Å (S–O–Co 139°) and 2 Li at 2.77 Å", "O2 and O5": "1 C at 1.29 to 1.31 Å, 1 Co at 2.08 to 2.19 Å and 2 Li at 2.03 to 2.10 Å", "O3": "1 S at 1.48 Å and 1 Co at 2.07 Å (S–O–Co 121°)", "O4": "1 C at 1.26 Å and 2 Li at 1.98 Å", "O6": "1 S at 1.48 Å, 1 Co at 2.06 Å and 1 Li at 2.07 Å"}, "shortest_distances_of_other_pairs_Å": {"Li–C": 2.77, "Li–Co": 2.93, "Li–Li": 2.98}, "lowest_mixture_of_other_formulas": [{"formula": "Li2SO4", "space_group": "P2_1/c", "share_of_atoms": 0.583, "formation_energy_eV_per_atom": -2.128, "structure_is_from": "the Materials Project"}, {"formula": "CoCO3", "space_group": "R-3c", "share_of_atoms": 0.417, "formation_energy_eV_per_atom": -1.523, "structure_is_from": "the Materials Project"}], "energy_above_that_mixture_meV_per_atom": 76}, "structure": {"cell": {"a": 4.877, "b": 6.347, "c": 8.879, "beta": 96.83}, "sites": [["Li", "4f", 0.2107, 0.015, 0.3215], ["Co", "2e", 0.7633, 0.25, 0.148], ["C", "2e", 0.7219, 0.25, 0.4286], ["S", "2e", 0.2454, 0.25, 0.9077], ["O", "2e", 0.1425, 0.25, 0.0565], ["O", "2e", 0.5125, 0.25, 0.3218], ["O", "2e", 0.5518, 0.25, 0.9321], ["O", "2e", 0.6882, 0.25, 0.5676], ["O", "2e", 0.9635, 0.25, 0.3821], ["O", "4f", 0.1463, 0.0641, 0.8164]], "relaxed_in": "r²SCAN+U (U = 2.3 eV on Co)", "before_relaxation": {"source": "a calculated one from the Materials Project", "space_group": "P2_1/m", "cell": {"a": 4.978, "b": 6.43, "c": 8.96, "beta": 96.61}, "sites": [["Li", "4f", 0.2112, 0.0152, 0.3179], ["Co", "2e", 0.766, 0.25, 0.1475], ["C", "2e", 0.7268, 0.25, 0.4275], ["S", "2e", 0.2476, 0.25, 0.9114], ["O", "2e", 0.1446, 0.25, 0.06], ["O", "2e", 0.5176, 0.25, 0.3225], ["O", "2e", 0.5498, 0.25, 0.9357], ["O", "2e", 0.6989, 0.25, 0.5673], ["O", "2e", 0.964, 0.25, 0.3776], ["O", "4f", 0.1507, 0.0651, 0.8203]]}}, "notes_on_the_results": {"notes": ["Through its 5 O, Li shares faces with 1 Li and 1 Co, and corners with 1 Li (Li–O–Li 116°), 1 Co, 3 C and 2 S. Through its 6 O, Co shares faces with 2 Li, an edge with 1 C, and corners with 2 Li and 4 S. Through its 3 O, C shares an edge with 1 Co, and corners with 6 Li. Through its 4 O, S shares corners with 4 Li and 4 Co.", "The formation energy is relative to bcc Li, Co's fitted energy, graphite, orthorhombic S₈ and O₂'s fitted energy.", "No other structure of this formula was found to lie lower.", "Occupations of the d shells' natural orbitals, out of 1 for each spin, with U = 2.3 eV on Co: Co, majority 1.00 × 3, 0.99 × 2 and minority 0.99 × 2, 0.12, 0.11, 0.03.", "The electrons with a U may settle in several states, and this is the lowest that a search found in this cell."]}, "run_times": {"relaxation_and_ground_state": ["The learned potential PET-OMat, first guess at the structure, which DFT may not use (24 atoms): 13 s on 4 vCPUs (AMD EPYC).", "r²SCAN+U single point, 6 runs (24 atoms, 36 k-points): from 12 s (light settings) to 41 s (spin-polarised) on 4 vCPUs (Intel Xeon), summing to 2.8 min.", "r²SCAN+U single point, 16 runs (spin-polarised): from 8 s (24 atoms, 40 k-points, light settings) to 56 s (48 atoms, 72 k-points) on 16 vCPUs (Intel Xeon), summing to 5.3 min.", "r²SCAN+U search for the lowest filling of the orbitals (24 atoms, 12 k-points, spin-polarised, light settings): 6.5 min on 4 vCPUs (Intel Xeon).", "r²SCAN+U search for the lowest filling of the orbitals (48 atoms, 8 k-points, spin-polarised, light settings): 25 s on 16 vCPUs (Intel Xeon).", "r²SCAN+U relaxation (24 atoms, 36 k-points, spin-polarised, 8 steps): 23 s on 16 vCPUs (Intel Xeon).", "r²SCAN+U single point with band energies, 2 runs (48 atoms, 72 k-points, spin-polarised): 91 s (bands at 35 k-points) and 3.2 min (bands at 128 k-points) on 16 vCPUs (Intel Xeon).", "Together these used 3.5 vCPU-hours."]}}